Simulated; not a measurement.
{"material": "amorphous Zr₀.₆Si₀.₄O₁.₂₂N₀.₅₂ on GaN", "family": "amorphous insulators on GaN and silicon carbide", "design": {"channel": "GaN", "host": "Zr", "guest": "Si", "share": 0.4, "nitrogen": 0.3}, "what": "one cell of amorphous Zr₀.₆Si₀.₄O₁.₂₂N₀.₅₂", "formula": "Zr24N20O50Si16", "method": "Quenched from the melt with the learned potential PET-MAD, which also gave the vibrations, and relaxed with its cell in r²SCAN (our DFT code). The gap with vibrations is from one snapshot, so its difference from the gap at rest is noisy. A gap is at Γ. It passes over one filled level for every 20 anions, and up to as many empty ones that are spread over fewer than ten atoms. The optical permittivity is from r²SCAN in VASP.", "check_against_measurements": {"summary": "Barriers for holes were compared with 18 photoemission values from three groups, mostly of simple oxides on GaN. A change of insulator within one group's values was 0.63 eV off, against 1.03 eV for predicting no change, but among the metal oxides alone it was hardly better than predicting no change. Barriers for electrons failed the same check (1.6 eV off, no better than no change), and oxynitrides, the interface's own dipole and the other properties are unchecked.", "properties": {"barrier for holes": {"bar": "missed, with an error in a change of 0.63 eV, where 0.5 was allowed and predicting no change gives 1.03", "least_change_taken_as_resolved": "0.65 eV"}}, "failed": {"barrier for electrons": "an error in a change of 1.63 eV, against a bar of 0.50 and 1.60 for predicting no change"}}, "known_limit": "Against 12 measured cases on GaN and SiC, ten of this method's conduction edges were within about 0.8 eV, as often high as low. MgO's was about 3 eV too low, and that of an oxide of Al and Ti 1.5 eV too high. So a change in the barrier for electrons between insulators was no better than predicting none.", "caveats": ["By our own rule, a cell is partly crystallised if its cations' strongest Bragg peak is over half a perfect crystal's. Glassy ones have 0.15 to 0.4 of it, and some lie between.", "The hybrid's gaps of these glasses can miss those of real films by about 2 eV either way. Silica's is 9.9 eV against a measured 8.9 (Afanas'ev and Stesmans, 2000), and MgO's barriers on GaN are 2.3 eV for holes and 0.1 for electrons, against a measured 1.2 and 2.8 (Supardan and colleagues, 2019)."], "quench_ps": 13.8, "partly_crystallised": false, "density_g_cm3": 4.19, "optical_permittivity_zz": 4.206, "gap_ev": {"r2scan": 3.437, "hse06": 4.346, "dielectric_dependent_pbe0": 5.003, "dielectric_dependent_pbe0_with_vibrations": 4.922}, "cations": {"Si": {"anions_around": 4.0, "median_bond_angstrom": 1.673}, "Zr": {"anions_around": 6.0, "median_bond_angstrom": 2.146}}, "largest_force_left_ev_angstrom": 0.03, "structure_from_learned_potential": {"lattice_angstrom": [[11.406, 0.0, 0.0], [0.0, 11.406, 0.0], [0.0, 0.0, 11.406]], "sites_fractional": [["O", 0.8016, 0.4356, 0.6361], ["Si", 0.4626, 0.6327, 0.1928], ["O", 0.1907, 0.0786, 0.6815], ["N", 0.8087, 0.3913, 0.1881], ["Si", 0.7166, 0.1145, 0.6899], ["O", 0.2763, 0.4502, 0.3469], ["Si", 0.7293, 0.2797, 0.2449], ["N", 0.3929, 0.0087, 0.8062], ["O", 0.3732, 0.2417, 0.3967], ["Zr", 0.3482, 0.7203, 0.6801], ["O", 0.028, 0.4541, 0.7928], ["Zr", 0.7403, 0.9965, 0.2983], ["O", 0.3973, 0.6005, 0.5371], ["Zr", 0.2058, 0.9578, 0.8521], ["O", 0.9737, 0.6571, 0.3571], ["O", 0.1802, 0.6674, 0.4478], ["O", 0.6367, 0.2498, 0.1427], ["Zr", 0.725, 0.4961, 0.0555], ["Si", 0.8206, 0.9667, 0.0613], ["O", 0.4741, 0.2341, 0.7348], ["O", 0.1605, 0.3122, 0.4673], ["Si", 0.2566, 0.3035, 0.3495], ["Si", 0.5213, 0.9298, 0.8065], ["O", 0.5009, 0.4411, 0.7974], ["Zr", 0.208, 0.0633, 0.1584], ["O", 0.3761, 0.0731, 0.1427], ["N", 0.0269, 0.7798, 0.08], ["N", 0.5983, 0.7089, 0.4545], ["Si", 0.4505, 0.3691, 0.6814], ["Zr", 0.6073, 0.3081, 0.8799], ["O", 0.988, 0.2816, 0.6175], ["N", 0.7373, 0.2249, 0.784], ["Zr", 0.1681, 0.3332, 0.8336], ["N", 0.5174, 0.1691, 0.9464], ["O", 0.5644, 0.8758, 0.9271], ["Zr", 0.5351, 0.1902, 0.4558], ["O", 0.6827, 0.1683, 0.5641], ["Zr", 0.0196, 0.1009, 0.674], ["N", 0.8925, 0.9709, 0.1889], ["Zr", 0.9979, 0.2613, 0.2347], ["O", 0.5847, 0.0931, 0.3096], ["Zr", 0.2472, 0.4956, 0.5239], ["Zr", 0.6918, 0.4306, 0.5041], ["N", 0.5318, 0.3807, 0.5592], ["O", 0.4591, 0.7232, 0.0801], ["O", 0.4697, 0.0587, 0.5462], ["N", 0.2194, 0.8742, 0.1914], ["Zr", 0.2365, 0.8263, 0.3625], ["Zr", 0.6475, 0.8471, 0.5793], ["O", 0.2882, 0.2132, 0.8633], ["N", 0.0178, 0.216, 0.8374], ["O", 0.7774, 0.4131, 0.9095], ["O", 0.7602, 0.5611, 0.383], ["Zr", 0.041, 0.613, 0.7256], ["O", 0.9521, 0.7019, 0.8602], ["O", 0.2079, 0.6053, 0.6852], ["O", 0.5053, 0.8273, 0.7036], ["N", 0.2223, 0.9943, 0.432], ["O", 0.3053, 0.3893, 0.6696], ["O", 0.2046, 0.6398, 0.1209], ["N", 0.6761, 0.978, 0.1107], ["O", 0.2225, 0.8171, 0.9525], ["O", 0.0449, 0.8745, 0.3743], ["Si", 0.1756, 0.7774, 0.0839], ["O", 0.3996, 0.5187, 0.1324], ["O", 0.7216, 0.9465, 0.468], ["Si", 0.918, 0.7207, 0.0027], ["Zr", 0.6403, 0.7872, 0.0709], ["Zr", 0.9048, 0.5232, 0.2531], ["N", 0.8121, 0.8328, 0.9825], ["O", 0.0656, 0.0964, 0.2884], ["O", 0.9908, 0.7137, 0.59], ["O", 0.8419, 0.0383, 0.6977], ["O", 0.9402, 0.359, 0.3922], ["O", 0.0519, 0.4446, 0.2037], ["Si", 0.0417, 0.6422, 0.4793], ["Zr", 0.2208, 0.4655, 0.1456], ["Zr", 0.5428, 0.1048, 0.1162], ["Zr", 0.8643, 0.8869, 0.8047], ["O", 0.6632, 0.3174, 0.3678], ["N", 0.8611, 0.6188, 0.0989], ["O", 0.3919, 0.6541, 0.8311], ["O", 0.6298, 0.0023, 0.7339], ["N", 0.1309, 0.0564, 0.9937], ["N", 0.3781, 0.8223, 0.4982], ["O", 0.5666, 0.4273, 0.0102], ["O", 0.7711, 0.7995, 0.6885], ["N", 0.609, 0.6203, 0.2107], ["Si", 0.414, 0.1515, 0.8428], ["Si", 0.0254, 0.3606, 0.505], ["Si", 0.0776, 0.0132, 0.4042], ["Zr", 0.3203, 0.9844, 0.5828], ["N", 0.7521, 0.795, 0.2699], ["O", 0.9762, 0.2216, 0.0711], ["O", 0.0299, 0.9424, 0.782], ["O", 0.3974, 0.6836, 0.3125], ["N", 0.1974, 0.2668, 0.2195], ["O", 0.6402, 0.6386, 0.9599], ["Si", 0.6826, 0.6758, 0.3307], ["Si", 0.4507, 0.7049, 0.4477], ["N", 0.0573, 0.503, 0.541], ["O", 0.996, 0.0638, 0.5053], ["Si", 0.0052, 0.1328, 0.9639], ["Zr", 0.4768, 0.5737, 0.9524], ["Zr", 0.8714, 0.3437, 0.7731], ["Zr", 0.9391, 0.8103, 0.239], ["O", 0.2054, 0.4163, 0.9771], ["O", 0.8204, 0.1738, 0.2781], ["O", 0.8826, 0.046, 0.9543], ["O", 0.2435, 0.8531, 0.6996]]}, "structure_after_r2scan": {"lattice_angstrom": [[11.236, 0.053, 0.056], [0.053, 11.683, 0.602], [0.056, 0.602, 11.26]], "sites_fractional": [["O", 0.7885, 0.4235, 0.6168], ["Si", 0.4603, 0.6377, 0.2184], ["O", 0.195, 0.0819, 0.6737], ["N", 0.7972, 0.4015, 0.1728], ["Si", 0.7071, 0.1342, 0.701], ["O", 0.2831, 0.4143, 0.3421], ["Si", 0.7231, 0.28, 0.22], ["N", 0.3821, 0.0144, 0.8116], ["O", 0.3602, 0.2047, 0.4155], ["Zr", 0.3416, 0.718, 0.696], ["O", 0.0147, 0.4621, 0.7848], ["Zr", 0.7518, 0.9976, 0.2934], ["O", 0.408, 0.6038, 0.5708], ["Zr", 0.2004, 0.955, 0.8549], ["O", 0.9933, 0.6402, 0.3437], ["O", 0.1903, 0.6633, 0.4643], ["O", 0.6437, 0.2449, 0.1071], ["Zr", 0.7436, 0.5106, 0.0238], ["Si", 0.8262, 0.9739, 0.0604], ["O", 0.4414, 0.2117, 0.6906], ["O", 0.1239, 0.2639, 0.4214], ["Si", 0.2533, 0.2739, 0.3438], ["Si", 0.5133, 0.9391, 0.8191], ["O", 0.5089, 0.3963, 0.7768], ["Zr", 0.2054, 0.0626, 0.1557], ["O", 0.3768, 0.0439, 0.1496], ["N", 0.0299, 0.7839, 0.0826], ["N", 0.6092, 0.7233, 0.4678], ["Si", 0.446, 0.3529, 0.6619], ["Zr", 0.6112, 0.3119, 0.9032], ["O", 0.9812, 0.2818, 0.6069], ["N", 0.7286, 0.2334, 0.7945], ["Zr", 0.1723, 0.3555, 0.8242], ["N", 0.5033, 0.1727, 0.9353], ["O", 0.5517, 0.8887, 0.9493], ["Zr", 0.5357, 0.1731, 0.4426], ["O", 0.6712, 0.1975, 0.5683], ["Zr", 0.0228, 0.1107, 0.6721], ["N", 0.904, 0.9748, 0.1864], ["Zr", 0.0037, 0.2569, 0.2362], ["O", 0.5834, 0.0929, 0.2973], ["Zr", 0.2888, 0.4949, 0.4947], ["Zr", 0.6837, 0.4018, 0.4865], ["N", 0.5047, 0.3901, 0.5241], ["O", 0.4469, 0.7329, 0.1002], ["O", 0.5018, 0.0225, 0.5418], ["N", 0.2066, 0.8576, 0.2059], ["Zr", 0.2392, 0.8279, 0.3826], ["Zr", 0.624, 0.869, 0.5741], ["O", 0.2817, 0.2266, 0.8557], ["N", 0.0246, 0.2272, 0.8298], ["O", 0.7864, 0.4221, 0.8913], ["O", 0.7574, 0.5534, 0.3841], ["Zr", 0.0233, 0.6279, 0.7436], ["O", 0.941, 0.7245, 0.863], ["O", 0.1914, 0.6254, 0.7247], ["O", 0.4956, 0.8412, 0.7255], ["N", 0.2267, 0.99, 0.4399], ["O", 0.2991, 0.3952, 0.6589], ["O", 0.2078, 0.6314, 0.1242], ["N", 0.6804, 0.9818, 0.1144], ["O", 0.2364, 0.815, 0.9615], ["O", 0.0466, 0.8722, 0.4004], ["Si", 0.1794, 0.7702, 0.0933], ["O", 0.4109, 0.5237, 0.1607], ["O", 0.7253, 0.9649, 0.4678], ["Si", 0.9175, 0.7364, 0.0081], ["Zr", 0.6405, 0.7964, 0.0889], ["Zr", 0.8997, 0.5179, 0.2509], ["N", 0.8123, 0.8486, 0.9894], ["O", 0.0669, 0.0873, 0.2885], ["O", 0.976, 0.6609, 0.5767], ["O", 0.836, 0.0645, 0.6969], ["O", 0.9205, 0.362, 0.3857], ["O", 0.0537, 0.4337, 0.2001], ["Si", 0.0544, 0.61, 0.473], ["Zr", 0.2249, 0.4573, 0.1408], ["Zr", 0.5382, 0.0967, 0.107], ["Zr", 0.8463, 0.9055, 0.8011], ["O", 0.6451, 0.3042, 0.3404], ["N", 0.8656, 0.6185, 0.0914], ["O", 0.406, 0.6252, 0.8338], ["O", 0.6279, 0.0175, 0.7542], ["N", 0.1338, 0.0538, 0.9906], ["N", 0.3878, 0.8195, 0.5111], ["O", 0.5719, 0.4537, 0.0017], ["O", 0.7573, 0.8253, 0.6905], ["N", 0.6062, 0.6554, 0.2328], ["Si", 0.402, 0.1563, 0.8284], ["Si", 0.0275, 0.3498, 0.4832], ["Si", 0.0792, 0.0086, 0.4165], ["Zr", 0.3279, 0.9872, 0.5907], ["N", 0.7769, 0.7965, 0.2845], ["O", 0.9931, 0.2203, 0.0719], ["O", 0.0223, 0.951, 0.7839], ["O", 0.3948, 0.6609, 0.3471], ["N", 0.214, 0.2534, 0.2035], ["O", 0.644, 0.6656, 0.9746], ["Si", 0.6939, 0.6845, 0.3484], ["Si", 0.462, 0.7043, 0.4703], ["N", 0.0984, 0.4715, 0.5052], ["O", 0.9941, 0.059, 0.5115], ["Si", 0.011, 0.1408, 0.9615], ["Zr", 0.4781, 0.6006, 0.9839], ["Zr", 0.8707, 0.3439, 0.7595], ["Zr", 0.964, 0.8184, 0.2502], ["O", 0.2113, 0.4263, 0.9707], ["O", 0.8206, 0.1784, 0.2644], ["O", 0.8842, 0.0637, 0.9536], ["O", 0.2447, 0.8605, 0.7041]]}, "run_times": ["r²SCAN and HSE06 on the channel's crystal in our DFT code (4 atoms): 11 s on 16 vCPUs (Intel Xeon).", "melt, quench and vibrations of the glass with PET-MAD, 6 runs (110 atoms): 3,071 to 3,466 s each on 4 vCPUs (AMD EPYC).", "r²SCAN relaxation of the glass in our DFT code, 6 runs (110 atoms): 198 to 617 s each on 16 vCPUs (AMD EPYC, Intel Xeon).", "levels of the glass in our DFT code, once with HSE06 and twice with dielectric-dependent PBE0, 6 runs (110 atoms): 205 to 353 s each on 16 vCPUs (AMD EPYC, Intel Xeon).", "melt and quench of the insulator on the channel with PET-MAD, 10 runs (291 atoms): 1,126 to 1,804 s each on 16 vCPUs (AMD EPYC, Intel Xeon).", "r²SCAN relaxation of the stack in our DFT code, 10 runs (381 atoms): 379 to 1,571 s each on 16 vCPUs (Intel Xeon)."]}